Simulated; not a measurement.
{"formula": "CrNi6Rh", "space_group": "P-6m2", "property": "plasma frequency and Fermi velocity", "method": {"name": "r²SCAN", "program": "The DFT code and BoltzTraP2 26.3.1", "known_error": "In our tests on 28 metals, its plasma frequencies missed the measured ones by 13% in the median and were mostly too high, most of all in the magnets Fe and FeSn, at 1.7 and 2.6 times the measured."}, "notes": ["BoltzTraP2 interpolated the bands from 444 irreducible k-points. The sums over the Fermi surface are at 300 K, without spin–orbit coupling. The plasma frequency is Drude's, unscreened. All electrons are taken to have one mean free path λ, which isn't calculated. Correlations that make electrons heavier are left out.", "These are the figures of the magnetic order that is given, and can change much with that order.", "The remaining notes are on the crystal's structure and ground state.", "r²SCAN puts the magnetic metals Cr, Fe and Co too low in energy beside many of their compounds, so one that has been made can seem unstable, most of all where that element is among its competing phases.", "r²SCAN can give a metal moments that are too large, or that the real one lacks, and can choose the wrong order."], "caution": "The crystal's structure or ground state is in some doubt; see the notes after the results.", "structure": {"cell": {"a": 5.063, "c": 4.107}, "sites": [["Cr", "1a", 0, 0, 0], ["Ni", "3j", 0.502, 0.498, 0], ["Ni", "3k", 0.8278, 0.1722, 0.5], ["Rh", "1d", "1/3", "2/3", 0.5]], "relaxed_in": "r²SCAN", "starting_structure": "a calculated one from the Alexandria database"}, "values": {"plasma_frequency_eV": 3.61, "rms_fermi_velocity_1e5_m_per_s": 2.31, "resistivity_times_mean_free_path_1e-16_ohm_m2": 10.0, "lowest_plasma_frequency_eV": 2.92, "highest_plasma_frequency_eV": 3.91, "resistivity_times_mean_free_path_along_best_axis_1e-16_ohm_m2": 9.16, "resistivity_times_mean_free_path_along_worst_axis_1e-16_ohm_m2": 12.2, "spin_polarisation_of_current_percent": 9}, "ground_state": {"method": "r²SCAN", "program": "dft", "energy_above_hull_meV_per_atom": 73, "magnetic_order": "ferromagnetic"}, "notes_on_the_results": {"notes": ["The plasma frequency is 3.91 eV in the ab plane and 2.92 along c, with a root mean square of 3.61.", "The resistivity times λ is 9.16 × 10⁻¹⁶ Ω m² in the ab plane and 12.2 along c, with a harmonic mean of 10.0.", "The mean plasma frequency is 2.66 eV for the majority spin and 2.44 eV for the minority spin, which add in squares. In these sums the two spins have 0.42 and 0.65 states per eV and atom, with root-mean-square velocities of 2.73 and 2.00 × 10⁵ m/s. With one relaxation time, the current's spin polarisation is 9%, in favour of the majority spin.", "The remaining notes are on the crystal's structure and ground state.", "The ground state leaves out spin–orbit coupling, which is strong on Rh, and can change or remove the moments, and with them the order and any gap."]}, "run_times": {"this_property": ["r²SCAN single point with band energies, 5 runs (8 atoms, 1,200 k-points, spin-polarised): from 26 s (bands at 72 k-points) to 80 s (bands at 320 k-points) on 16 vCPUs (Intel Xeon), summing to 4.4 min.", "BoltzTraP2, band interpolation and Boltzmann transport, 3 runs (8 atoms): from 11 s (18 bands, 72 irreducible k-points) to 15 s (19 bands, 444 irreducible k-points) on 4 vCPUs (AMD EPYC), summing to 39 s.", "Together these used 73 vCPU-minutes."]}}